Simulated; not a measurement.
{"formula": "ZrNbMoIr", "space_group": "F-43m", "property": "relaxed structure and formation energy", "method": {"name": "r²SCAN", "program": "dft", "known_error": "On alloys and other crystals with few anions or none in our tests, it missed measured formation enthalpies by 0.05 eV per atom and volumes by 1.5% on average. Its competing phases and elements may have used any of our builds. Put on one zero, their energies agreed within 0.13 meV per atom in nine of ten, but about one magnetic run in fifty ended in another state."}, "notes": ["A learned potential took the relaxation's first steps, and DFT finished it. No distortion of lower symmetry was looked for, except any that an order of spins or orbitals brings, so the crystal may be unstable against one.", "The values with spin–orbit coupling rest on a further run, with no atom moved. All the others leave it out.", "The hull is built from a list of measured and predicted phases of these elements, in the same method. Most of those were relaxed by a learned potential and then loosely by DFT, which in a few left the potential's cell as it was.", "In our tests the cohesive energies of 22 transition metals missed by 0.4 eV per atom on average, and a compound carries its elements' errors in proportion.", "The states at the Fermi level are averaged over about 0.1 eV.", "The formation energy is relative to ω-Zr (lower in r²SCAN than its usual form), bcc Nb, bcc Mo and fcc Ir.", "Our list of phases has no other structure of this formula, so none was compared."], "structure": {"cell": {"a": 6.487}, "sites": [["Zr", "4a", 0, 0, 0], ["Nb", "4b", 0.5, 0.5, 0.5], ["Mo", "4c", 0.25, 0.25, 0.25], ["Ir", "4d", 0.75, 0.75, 0.75]], "relaxed_in": "r²SCAN", "before_relaxation": {"source": "a calculated one from the Alexandria database", "space_group": "F-43m", "cell": {"a": 6.518}, "sites": [["Zr", "4a", 0, 0, 0], ["Nb", "4b", 0.5, 0.5, 0.5], ["Mo", "4c", 0.25, 0.25, 0.25], ["Ir", "4d", 0.75, 0.75, 0.75]]}}, "values": {"formation_energy_eV_per_atom": -0.49, "energy_above_hull_meV_per_atom": 62, "cohesive_energy_eV_per_atom": 6.71, "band_gap_eV": 0.0, "states_at_fermi_level_per_eV_per_atom": 0.32, "unenhanced_sommerfeld_coefficient_mJ_per_K2_per_mol_of_atoms": 0.76, "density_g_per_cm3": 11.49, "volume_Å3_per_atom": 17.06, "magnetic_order": "none", "formation_energy_with_spin_orbit_eV_per_atom": -0.494, "band_gap_with_spin_orbit_eV": 0.0, "states_at_fermi_level_with_spin_orbit_per_eV_per_atom": 0.26, "dimensions_of_bonding": 3, "is_polar": false, "nearest_neighbours_Å": {"Nb–Ir": 2.81, "Nb–Mo": 2.81, "Zr–Mo": 2.81}, "neighbours": {"Zr": "4 Mo at 2.81 Å, 4 Ir at 2.81 Å and 6 Nb at 3.24 Å", "Nb": "4 Mo at 2.81 Å, 4 Ir at 2.81 Å and 6 Zr at 3.24 Å", "Mo": "4 Nb at 2.81 Å, 4 Zr at 2.81 Å and 6 Ir at 3.24 Å", "Ir": "4 Nb at 2.81 Å, 4 Zr at 2.81 Å and 6 Mo at 3.24 Å"}, "lowest_mixture_of_other_formulas": [{"formula": "Nb4Mo5", "space_group": "P-3m1", "share_of_atoms": 0.45, "formation_energy_eV_per_atom": -0.133, "structure_is_by_analogy": true}, {"formula": "ZrIr", "space_group": "Cmcm", "share_of_atoms": 0.35, "formation_energy_eV_per_atom": -0.972, "structure_is_from": "the Materials Project"}, {"formula": "Zr3Nb2Ir3", "space_group": "P6_3/mcm", "share_of_atoms": 0.2, "formation_energy_eV_per_atom": -0.762, "structure_is_by_analogy": true}], "energy_above_that_mixture_meV_per_atom": 62}, "notes_on_the_results": {"notes": ["No lower state came from starting with parallel spins."]}, "run_times": {"relaxation_and_ground_state": ["The learned potential PET-MAD, first guess at the structure, which DFT may not use (4 atoms): 14 s on 4 vCPUs (AMD EPYC).", "r²SCAN single point, 4 runs (4 atoms): from 5 s (8×8×8 k-mesh, light settings) to 7 s (8×8×8 k-mesh, spin-polarised, light settings) on 4 vCPUs (Intel Xeon), summing to 25 s.", "r²SCAN relaxation, 2 runs (4 atoms, 4 steps): 7 s (8×8×8 k-mesh) and 22 s (15×15×15 k-mesh) on 4 vCPUs (Intel Xeon).", "r²SCAN single point with band energies (4 atoms, 9×9×9 k-mesh, bands at 108 k-points): 10 s on 4 vCPUs (Intel Xeon).", "r²SCAN single point with density of states (4 atoms, 2,000 k-points): 11 s on 4 vCPUs (Intel Xeon).", "r²SCAN+SOC single point with density of states (4 atoms, 2,000 k-points): 15 s on 16 vCPUs (Intel Xeon).", "Together these used 9.9 vCPU-minutes."]}}